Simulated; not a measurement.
{"formula": "Fr2RbAt3", "space_group": "P-3m1", "property": "effective masses", "method": {"name": "r²SCAN+rVV10 without spin–orbit coupling or phonons, as the bare bands' conductivity masses, averaged over each edge's carriers at 300 K", "program": "The DFT code and BoltzTraP2 26.3.1", "known_error": "Without spin–orbit coupling, masses in compounds of Tl, Pb, Bi, Po or At can be far off, and in our tests on two lead chalcogenides were about four times the measured ones or more."}, "notes": ["A carrier's mass is the harmonic mean over directions.", "The distance to the next band is the least at one k-point, among the states within 0.1 eV of the edge.", "Spin–orbit coupling on its heavy atoms can change the masses markedly.", "The remaining notes are on the crystal's structure and ground state.", "Nearly all the compounds of At and Fr from which the hull is built are copies of like elements' compounds, so a missing competing phase is likelier than usual.", "Spin–orbit coupling, left out unless a result names it, is strong in At. In our r²SCAN tests it raised four astatides' formation energies by 0.2 eV per At atom, lowered KAtF₄'s by as much, and narrowed the astatides' gaps by up to 0.9 eV.", "The gap in r²SCAN+rVV10 is typically 20 to 30% too narrow, by our tests.", "With spin–orbit coupling a gap in r²SCAN+rVV10 is usually too narrow, so it needn't be nearer the real one than the gap without."], "structure": {"cell": {"a": 5.5, "c": 13.609}, "sites": [["Fr", "2d", "1/3", "2/3", 0.3245], ["Rb", "1a", 0, 0, 0], ["At", "1b", 0, 0, 0.5], ["At", "2d", "1/3", "2/3", 0.8512]], "relaxed_in": "r²SCAN+rVV10", "starting_structure": "a guess, made by putting other elements into another crystal's structure, with its cell estimated from like compounds, by learned potentials and a fit to DFT's volumes"}, "values": {"electron_mass_mₑ": 0.28, "electron_density_of_states_mass_mₑ": 0.28, "effective_density_of_conduction_states_at_300_K_per_cm3": 3.7e+18, "conduction_bottom_at": "Γ", "distance_to_the_next_conduction_band_eV": 1.43, "hole_mass_mₑ": 2.8, "hole_masses_by_direction_mₑ": {"in the ab plane": 2.7, "along c": 3.1}, "hole_density_of_states_mass_mₑ": 4.6, "effective_density_of_valence_states_at_300_K_per_cm3": 2.5e+20, "valence_top_at": "Γ", "distance_to_the_next_valence_band_eV": 0.0}, "ground_state": {"method": "r²SCAN+rVV10", "program": "dft", "energy_above_hull_meV_per_atom": 42, "magnetic_order": "none"}, "run_times": {"this_property": ["r²SCAN+rVV10 single point with band energies (6 atoms, 36 k-points, bands at 19 k-points): 23 s on 4 vCPUs (Intel Xeon).", "r²SCAN+rVV10 single point with band energies, 5 runs (6 atoms, 36 k-points): from 12 s (bands at 108 k-points) to 44 s (bands at 242 k-points) on 16 vCPUs (Intel Xeon), summing to 2.6 min.", "BoltzTraP2, band interpolation and Boltzmann transport (6 atoms, 9 bands, 589 irreducible k-points): 14 s on 4 vCPUs (AMD EPYC).", "Together these used 44 vCPU-minutes."]}}